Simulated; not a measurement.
{"formula": "CaPt2Ge2", "space_group": "P4/nmm", "property": "orbital make-up of the electronic states", "method": {"name": "r²SCAN, with Löwdin's projections of the states", "program": "our DFT code", "known_error": "In our tests on 61 crystals, our DFT code and VASP agreed within 0.05 eV on a centre and 1 point on a share nine times in ten, but another choice of orbitals often changes a share by 10 to 60% of itself, and typically moves a centre by 0.1 eV, or by 0.3 for an early metal's d and 0.7 for a metal's p."}, "notes": ["Our DFT code projects the states on free atoms' orbitals, made orthogonal by Löwdin's method, and our own script averages over energy, so counts and shares are approximate.", "A shell's centre is the mean energy of the middle 80% of its filled states, over all its element's atoms, and its marks are the means around their 10% and 90% points. Its count includes its share of the bonds, so a formally empty shell has one too.", "Energies are from the Fermi level, and states are counted down to −12 eV, or −17 for Ge 4s and Ge 4p. A shell may have gaps between its marks, so its centre is a mean and needn't be a level. Weight in a distant band can pull a mark far out, and the centre too.", "Densities of states are of both spins, and are converged to about 5%, except beside narrow peaks and in dips. Those at the Fermi level are averaged over about 0.1 eV, so beside a steep edge they take in its tail.", "The rest of the states lies in shells that aren't named, such as most elements' outer s, or in no orbital, as between the atoms. Most metals' empty p shells aren't projected on, so their neighbours' counts and shares take in part of that weight.", "The empty d shell of Ca is projected on for the shares, and not for the counts.", "The d shell of Ca is wide enough to take in part of the neighbours' states, so its weight at the Fermi level can be too high.", "These states are calculated without spin–orbit coupling, which would split Pt 5d."], "values": {"filled_shells": {"Pt 5d": {"electrons_per_atom": 9.0, "centre_eV": -3.96, "lower_mark_eV": -5.9, "upper_mark_eV": -2.0}, "Ge 4s": {"electrons_per_atom": 1.5, "centre_eV": -9.24, "lower_mark_eV": -11.3, "upper_mark_eV": -2.5}, "Ge 4p": {"electrons_per_atom": 3.0, "centre_eV": -3.94, "lower_mark_eV": -6.9, "upper_mark_eV": -0.6}}, "states_at_the_fermi_level_per_eV_per_atom": 0.41, "mean_states_per_eV_per_atom_in_ranges_from_the_fermi_level": {"−1.5 to 0 eV": 0.43, "−0.3 to 0 eV": 0.51, "0 to 0.3 eV": 0.39, "0 to 1.5 eV": 0.37}, "shares_at_the_fermi_level_percent": {"Ge 4p": 38, "Pt 5d": 33, "Ca 3d": 15, "Ge 4s": 5, "the rest": 9}, "states_at_the_fermi_level_per_eV_per_atom_of_its_element": {"Ca 3d": 0.31, "Pt 5d": 0.35, "Ge 4s": 0.05, "Ge 4p": 0.39}}, "structure": {"origin_choice": 2, "cell": {"a": 4.302, "c": 10.15}, "sites": [["Ca", "2c", 0.25, 0.25, 0.2521], ["Pt", "2a", 0.75, 0.25, 0], ["Pt", "2c", 0.25, 0.25, 0.6274], ["Ge", "2b", 0.75, 0.25, 0.5], ["Ge", "2c", 0.25, 0.25, 0.8699]], "relaxed_in": "r²SCAN", "starting_structure": "a calculated one from the Open Quantum Materials Database"}, "ground_state": {"method": "r²SCAN", "program": "our DFT code", "energy_above_hull_meV_per_atom": 15, "magnetic_order": "none"}, "notes_on_the_results": {"notes": ["Within 1.5 eV of the Fermi level the density of states, per eV and atom and averaged over about 0.1 eV, is highest (0.59) at −0.30 eV. Within 1.5 eV of the Fermi level it is lowest (0.21) at +1.40 eV.", "The remaining notes are on the crystal's structure and ground state.", "The crystal lies 15 meV per atom above another structure of this formula, one from OQMD in space group P2_1/c."]}, "run_times": {"this_property": ["Our DFT code, r²SCAN single point with density of states, 2 runs (10 atoms, 256 k-points, 1,575-point k-mesh for the density of states): 11 to 13 s each on 16 vCPUs (AMD EPYC).", "Of these, the runs added for the analysis of the shells (methods run: r²SCAN) used 2.9 vCPU-minutes.", "Of these, the runs added for the analysis of the Fermi level (methods run: r²SCAN) used 3.5 vCPU-minutes.", "A calculation may also rest on runs that weren't added for it."]}}